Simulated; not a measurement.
{"formula": "CuAuSe4", "space_group": "P2_1/m", "property": "point defect", "of": {"defect": "S on Se's site", "site": ["Se", "2e", 0.6541, 0.25, 0.0675]}, "method": {"name": "r²SCAN supercell at one k-point, searched from several starting structures in PBEsol, corrected for its size, and set against HSE06's band edges", "program": "VASP 6.6.1, with our DFT code for the band edges and the permittivity, and pydefect 0.10.1 for the correction"}, "notes": ["An electron that might trap itself beside it wasn't sought. Only the nearest neighbours are listed, so longer bonds may be left out.", "The remaining notes are on the crystal's structure and ground state.", "r²SCAN puts Cu's and Ag's filled d levels too high, so such a compound's gap is typically 0.6 to 1.1 eV too narrow, and can close."], "structure": {"cell": {"a": 4.488, "b": 7.453, "c": 8.124, "beta": 93.62}, "sites": [["Cu", "2e", 0.4605, 0.25, 0.3385], ["Au", "2a", 0, 0, 0], ["Se", "2e", 0.5676, 0.25, 0.632], ["Se", "2e", 0.6541, 0.25, 0.0675], ["Se", "4f", 0.1038, 0.4995, 0.3054]], "relaxed_in": "r²SCAN", "starting_structure": "a measured one from the Crystallography Open Database"}, "values": {"host_band_gap_eV": 0.48, "stable_charges": [0], "transition_levels": [], "formation_energy_with_fermi_level_at_valence_band_top_eV": {"0": 0.19}, "formation_energy_with_fermi_level_in_mid_gap_eV": 0.19, "growth_for_these_energies": {"favours_the_defect": "most", "chemical_potentials_from_elements_at_0_K_eV": {"S": -0.13, "Se": 0.0}, "in_equilibrium_with": ["elemental Se", "solid AuSe from the Materials Project", "solid CuS from the Materials Project"]}}, "ground_state": {"method": "r²SCAN", "program": "our DFT code", "energy_above_hull_meV_per_atom": 0, "magnetic_order": "none"}, "notes_on_the_results": {"notes": ["Charges from +2 to −2 were calculated, in a supercell of 48 atoms whose images lie 11.0 Å apart. There, at one mean-value k-point, away from Γ, VASP relaxed 17 defect structures with PBEsol, and then, with r²SCAN, the best at each charge that the defect held. A relaxation stops, often at its first step in the second functional, once it is predicted to gain under 4 meV more in the first or 8 meV in the second, and that gain is counted. One that runs out of steps may have up to 50 meV left. The size correction (after Kumagai and Oba) uses a static permittivity of 12 to 22 by axis. Of three sites it is on the one that is lowest at a charge of 0, by 0.06 and 0.06 eV in PBEsol. Its other charges were started only there, and on another site its levels may differ.", "Aligned by the mean electrostatic potential, HSE06's valence-band top lies 0.36 eV below r²SCAN's, and its conduction-band bottom 0.02 eV above r²SCAN's, whose gap is 0.10 eV with the supercell's settings. These values leave out spin–orbit coupling, which widens the ground state's gap by 0.02 eV. Unless it is said below, a deep level stays put while those edges move, so its depth changes by that edge's shift.", "The defect is neutral at every Fermi level, with no level in the gap.", "At a charge of 0, it has 1 Cu at 2.29 Å and 2 Au at 2.38 Å, where Se had 1 Cu at 2.42 Å and 2 Au at 2.51 Å."], "on_the_method": {"known_error": "This sort of defect wasn't checked systematically, but donors' levels deeper than 0.1 eV were 0.4 eV from measured ones on average, and anion vacancies' 0.6 eV; formation energies were 0.5 eV off for Schottky and Frenkel pairs, nearly all in halides, and a like calculation of neutral oxygen vacancies was 0.8 eV off."}}, "run_times": {"this_property": ["Our DFT code, r²SCAN single point (12 atoms, 45 k-points): 13 s on 4 vCPUs (Intel Xeon).", "Our DFT code, HSE06 single point with band energies (12 atoms, 54 k-points, bands at 8 k-points): 5.4 min on 16 vCPUs (Intel Xeon).", "Our DFT code, HSE06 single point (12 atoms, 54 k-points): 2.1 min on 16 vCPUs (Intel Xeon).", "Our DFT code, r²SCAN single point with band energies (12 atoms, 72 k-points, bands at 4 k-points): 19 s on 4 vCPUs (Intel Xeon).", "Our DFT code, r²SCAN DFPT Γ-point phonons, permittivity and Born charges with their ground state (12 atoms, 160 k-points, further k-points of its own for the field's response): 6.1 min on 16 vCPUs (AMD EPYC).", "pydefect, finite-size charge corrections, 12 runs: 2 to 4 s each on 4 vCPUs, summing to 35 s.", "Its runs, timed or not, include those on the perfect crystal, and any on an element, but not those behind its hull of competing phases."]}}